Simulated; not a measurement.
{"series": "The ions of Co(O)X, in the gas", "what_changes": "the ligand X", "about": "These values are gathered from the members' own records, and the series may have further members that aren't given here. A pair of members is compared in the methods that have both. The methods disagree on it if two put it in opposite orders, each by more than any stated margin, and it's otherwise too close to tell if one is within that margin. Signs are counted likewise. A percentage is null where the mean size is within the margin. Agreement between methods doesn't show that they're right.", "quantities": [{"quantity": "the vertical ionisation energy, in eV", "methods_and_checks": ["Single points in PySCF, in a triple-zeta basis with diffuse functions (quadruple zeta for CCSD(T)), on ωB97X-D3(BJ) structures, with a shared spin–orbit shift and, unless the value is vertical, zero-point energy. A member may never have been made. The check that follows covers only the members that are marked as within it. On 24 measured vertical ionisation energies of transition metals' compounds (d⁰ and d¹⁰ halides and oxides, metallocenes and two carbonyls), ωB97M-V is off by a mean of 0.22 eV (2.3%), which passes the limit of 5% that was set beforehand, as do its trends."], "members": [{"member": "Co(O)H (X = H)", "note": "In B2GP-PLYP-D3(BJ) and CCSD(T), Co(O)H⁺ at the neutral's structure slid away from the electronic state that it started in.", "ωB97M-V": 10.98, "PBE0-D3(BJ)": 10.75, "r²SCAN-D4": 10.65, "B2GP-PLYP-D3(BJ)": 11.53, "CCSD(T)": 10.94}, {"member": "CoOF (X = F)", "note": "The double hybrid lies 0.61 eV outside the other functionals' range for this value. Either side may be wrong, as where one determinant describes a species badly. In ωB97M-V, CoOF⁺ at the neutral's structure is a mixture of spins (⟨S²⟩ is 4.46, against 3.75 for a pure quartet), and no energy is corrected for that.", "ωB97M-V": 11.7, "PBE0-D3(BJ)": 11.61, "r²SCAN-D4": 11.52, "B2GP-PLYP-D3(BJ)": 12.31, "CCSD(T)": 11.89}, {"member": "CoOCl (X = Cl)", "note": "The double hybrid lies 0.81 eV outside the other functionals' range for this value. Either side may be wrong, as where one determinant describes a species badly. In ωB97M-V, CoOCl⁺ at the neutral's structure is a mixture of spins (⟨S²⟩ is 4.58, against 3.75 for a pure quartet), and no energy is corrected for that.", "ωB97M-V": 11.26, "PBE0-D3(BJ)": 11.14, "r²SCAN-D4": 10.9, "B2GP-PLYP-D3(BJ)": 12.07, "CCSD(T)": 11.36}, {"member": "CoOBr (X = Br)", "note": "The double hybrid lies 0.83 eV outside the other functionals' range for this value. Either side may be wrong, as where one determinant describes a species badly. In ωB97M-V, CoOBr⁺ at the neutral's structure is a mixture of spins (⟨S²⟩ is 4.66, against 3.75 for a pure quartet), and no energy is corrected for that.", "ωB97M-V": 10.5, "PBE0-D3(BJ)": 10.5, "r²SCAN-D4": 10.36, "B2GP-PLYP-D3(BJ)": 11.33, "CCSD(T)": 10.59}, {"member": "CoOI (X = I)", "note": "The spin–orbit shift, which is only rough for a transition metal's ions, is 0.31 eV for this value. In ωB97M-V, CoOI⁺ at the neutral's structure is a mixture of spins (⟨S²⟩ is 4.70, against 3.75 for a pure quartet), and no energy is corrected for that.", "ωB97M-V": 9.65, "PBE0-D3(BJ)": 9.7, "r²SCAN-D4": 9.64, "B2GP-PLYP-D3(BJ)": 9.72, "CCSD(T)": 9.7}, {"member": "CoO(OH) (X = OH, hydroxo)", "note": "The double hybrid lies 0.88 eV outside the other functionals' range for this value. Either side may be wrong, as where one determinant describes a species badly. In ωB97M-V, CoO(OH)⁺ at the neutral's structure is a mixture of spins (⟨S²⟩ is 4.53, against 3.75 for a pure quartet), and no energy is corrected for that.", "ωB97M-V": 10.7, "PBE0-D3(BJ)": 10.57, "r²SCAN-D4": 10.32, "B2GP-PLYP-D3(BJ)": 11.58, "CCSD(T)": 10.88}], "agreement": {"margin": 0.05, "all methods": {"on_each_member's_sign": {"agree": 6, "disagree": 0}, "on_each_pair's_order": {"agree": 13, "disagree": 0, "too_close_to_tell": 2}}, "PBE0-D3(BJ) against ωB97M-V": {"on_each_member's_sign": {"agree": 6, "disagree": 0}, "on_each_pair's_order": {"agree": 15, "disagree": 0}, "mean_difference": -0.0867, "mean_absolute_difference_as_percent_of_the_mean_size": 1.0, "mean_absolute_difference_in_changes_between_members_as_percent_of_their_mean_size": 14.2}, "r²SCAN-D4 against ωB97M-V": {"on_each_member's_sign": {"agree": 6, "disagree": 0}, "on_each_pair's_order": {"agree": 14, "disagree": 0, "too_close_to_tell": 1}, "mean_difference": -0.233, "mean_absolute_difference_as_percent_of_the_mean_size": 2.2, "mean_absolute_difference_in_changes_between_members_as_percent_of_their_mean_size": 20.8}, "B2GP-PLYP-D3(BJ) against ωB97M-V": {"on_each_member's_sign": {"agree": 6, "disagree": 0}, "on_each_pair's_order": {"agree": 14, "disagree": 0, "too_close_to_tell": 1}, "mean_difference": 0.625, "mean_absolute_difference_as_percent_of_the_mean_size": 5.8, "mean_absolute_difference_in_changes_between_members_as_percent_of_their_mean_size": 39.7}, "CCSD(T) against ωB97M-V": {"on_each_member's_sign": {"agree": 6, "disagree": 0}, "on_each_pair's_order": {"agree": 15, "disagree": 0}, "mean_difference": 0.095, "mean_absolute_difference_as_percent_of_the_mean_size": 1.0, "mean_absolute_difference_in_changes_between_members_as_percent_of_their_mean_size": 12.1}}}, {"quantity": "the adiabatic ionisation energy, in eV", "methods_and_checks": ["Single points in PySCF, in a triple-zeta basis with diffuse functions (quadruple zeta for CCSD(T)), on ωB97X-D3(BJ) structures, with a shared spin–orbit shift and, unless the value is vertical, zero-point energy. A member may never have been made. Each ion has the lowest form that any start reached. Other isomers weren't searched for, and may lie lower. The check that follows covers only the members that are marked as within it. On 23 measured adiabatic ionisation energies of transition metals' compounds (small oxides, carbonyls, Cp compounds and three monofluorides), ωB97M-V is off by a mean of 0.22 eV (2.9%), which passes the limit of 5% that was set beforehand, as do its trends."], "members": [{"member": "Co(O)H (X = H)", "note": "Co(O)H⁺ has 1 stretched or broken Co–H bond (2.43 Å) and 1 new O–H contact at a bonding distance (0.97 Å). So this value isn't comparable with an intact ion's. ωB97M-V is 0.43 eV from CCSD(T) for this value, so the main value is unsure.", "ωB97M-V": 6.38, "PBE0-D3(BJ)": 6.54, "r²SCAN-D4": 7.09, "B2GP-PLYP-D3(BJ)": 6.87, "CCSD(T)": 6.81}, {"member": "CoOF (X = F)", "note": "The sextet of CoOF⁺ lies too close to its quartet to be sure of its spin. The doublet of CoOF⁺ lies too close to its quartet to be sure of its spin. Its own record has more doubts.", "ωB97M-V": 11.42, "PBE0-D3(BJ)": 11.32, "r²SCAN-D4": 11.25, "B2GP-PLYP-D3(BJ)": 12.0, "CCSD(T)": 11.63}, {"member": "CoOCl (X = Cl)", "note": "The methods disagree on the spin of CoOCl⁺: the sextet is lower in B2GP-PLYP-D3(BJ), by up to 0.60 eV. The relaxed CoOCl⁺ is taken as the quartet in every method. The methods disagree on the spin of CoOCl⁺: the doublet is lower in B2GP-PLYP-D3(BJ), by up to 0.15 eV. The relaxed CoOCl⁺ is taken as the quartet in every method. Its own record has more doubts.", "ωB97M-V": 11.15, "PBE0-D3(BJ)": 11.02, "r²SCAN-D4": 10.56, "CCSD(T)": 10.93}, {"member": "CoOBr (X = Br)", "note": "CoOBr⁺ has 1 new O–Br contact at a bonding distance (1.81 Å). So this value isn't comparable with an intact ion's. ωB97M-V is 0.45 eV from CCSD(T) for this value, so the main value is unsure.", "ωB97M-V": 9.96, "PBE0-D3(BJ)": 10.14, "r²SCAN-D4": 10.6, "B2GP-PLYP-D3(BJ)": 10.59, "CCSD(T)": 10.41}, {"member": "CoOI (X = I)", "note": "CoOI⁺ has 1 new O–I contact at a bonding distance (1.97 Å). So this value isn't comparable with an intact ion's. ωB97M-V is 0.36 eV from CCSD(T) for this value, so the main value is unsure.", "ωB97M-V": 9.22, "PBE0-D3(BJ)": 9.4, "r²SCAN-D4": 9.82, "B2GP-PLYP-D3(BJ)": 9.8, "CCSD(T)": 9.58}, {"member": "CoO(OH) (X = OH, hydroxo)", "note": "The sextet of CoO(OH)⁺ lies too close to its quartet to be sure of its spin. In ωB97M-V, CoO(OH)⁺ is a mixture of spins (⟨S²⟩ is 4.56, against 3.75 for a pure quartet), and no energy is corrected for that.", "ωB97M-V": 10.45, "PBE0-D3(BJ)": 10.34, "r²SCAN-D4": 10.29, "B2GP-PLYP-D3(BJ)": 10.96, "CCSD(T)": 10.68}]}, {"quantity": "the adiabatic electron affinity, in eV", "methods_and_checks": ["Single points in PySCF, in a triple-zeta basis with diffuse functions (quadruple zeta for CCSD(T)), on ωB97X-D3(BJ) structures, with a shared spin–orbit shift and, unless the value is vertical, zero-point energy. A member may never have been made. Each ion has the lowest form that any start reached. Other isomers weren't searched for, and may lie lower. The check that follows covers only the members that are marked as within it. On 36 measured adiabatic electron affinities of transition metals' compounds (mostly oxides and carbonyls, with only two halides), ωB97M-V is off by a mean of 0.20 eV (9.8%), which passes the limit of 12% that was set beforehand, as do its trends."], "members": [{"member": "Co(O)H (X = H)", "ωB97M-V": 2.41, "PBE0-D3(BJ)": 2.18, "r²SCAN-D4": 2.14, "B2GP-PLYP-D3(BJ)": 1.98, "CCSD(T)": 2.23}, {"member": "CoOF (X = F)", "ωB97M-V": 2.78, "PBE0-D3(BJ)": 2.52, "r²SCAN-D4": 2.47, "B2GP-PLYP-D3(BJ)": 2.41, "CCSD(T)": 2.62}, {"member": "CoOCl (X = Cl)", "ωB97M-V": 2.94, "PBE0-D3(BJ)": 2.69, "r²SCAN-D4": 2.62, "B2GP-PLYP-D3(BJ)": 2.53, "CCSD(T)": 2.8}, {"member": "CoOBr (X = Br)", "ωB97M-V": 2.98, "PBE0-D3(BJ)": 2.72, "r²SCAN-D4": 2.64, "B2GP-PLYP-D3(BJ)": 2.55, "CCSD(T)": 2.84}, {"member": "CoOI (X = I)", "ωB97M-V": 3.02, "PBE0-D3(BJ)": 2.75, "r²SCAN-D4": 2.66, "B2GP-PLYP-D3(BJ)": 2.57, "CCSD(T)": 2.87}, {"member": "CoO(OH) (X = OH, hydroxo)", "ωB97M-V": 2.48, "PBE0-D3(BJ)": 2.22, "r²SCAN-D4": 2.17, "B2GP-PLYP-D3(BJ)": 2.14, "CCSD(T)": 2.36}], "agreement": {"margin": 0.05, "all methods": {"on_each_member's_sign": {"agree": 6, "disagree": 0}, "on_each_pair's_order": {"agree": 11, "disagree": 0, "too_close_to_tell": 4}}, "PBE0-D3(BJ) against ωB97M-V": {"on_each_member's_sign": {"agree": 6, "disagree": 0}, "on_each_pair's_order": {"agree": 12, "disagree": 0, "too_close_to_tell": 3}, "mean_difference": -0.255, "mean_absolute_difference_as_percent_of_the_mean_size": 9.2, "mean_absolute_difference_in_changes_between_members_as_percent_of_their_mean_size": 4.9}, "r²SCAN-D4 against ωB97M-V": {"on_each_member's_sign": {"agree": 6, "disagree": 0}, "on_each_pair's_order": {"agree": 11, "disagree": 0, "too_close_to_tell": 4}, "mean_difference": -0.318, "mean_absolute_difference_as_percent_of_the_mean_size": 11.5, "mean_absolute_difference_in_changes_between_members_as_percent_of_their_mean_size": 11.7}, "B2GP-PLYP-D3(BJ) against ωB97M-V": {"on_each_member's_sign": {"agree": 6, "disagree": 0}, "on_each_pair's_order": {"agree": 12, "disagree": 0, "too_close_to_tell": 3}, "mean_difference": -0.405, "mean_absolute_difference_as_percent_of_the_mean_size": 14.6, "mean_absolute_difference_in_changes_between_members_as_percent_of_their_mean_size": 15.9}, "CCSD(T) against ωB97M-V": {"on_each_member's_sign": {"agree": 6, "disagree": 0}, "on_each_pair's_order": {"agree": 13, "disagree": 0, "too_close_to_tell": 2}, "mean_difference": -0.148, "mean_absolute_difference_as_percent_of_the_mean_size": 5.4, "mean_absolute_difference_in_changes_between_members_as_percent_of_their_mean_size": 7.9}}}, {"quantity": "the peak of the total cross section for ionisation by electrons, in Å²", "methods_and_checks": ["The binary-encounter-Bethe (BEB) model, on PySCF's Hartree–Fock orbitals with its threshold moved to DFT's ionisation energy, or on G₀W₀'s levels from ωB97X-D3(BJ). Both have core potentials beyond Ne. On 1 measured peak cross section of a transition metal's compound, BEB on Hartree–Fock's levels is off by 0.30 Å² (2.0%), but that is too few to judge."], "members": [{"member": "Co(O)H (X = H)", "BEB on Hartree–Fock's levels": 4.68, "BEB on G₀W₀'s levels": 5.54}, {"member": "CoOF (X = F)", "BEB on Hartree–Fock's levels": 5.14, "BEB on G₀W₀'s levels": 6.23}, {"member": "CoOCl (X = Cl)", "BEB on Hartree–Fock's levels": 7.12, "BEB on G₀W₀'s levels": 8.05}, {"member": "CoOBr (X = Br)", "BEB on Hartree–Fock's levels": 7.99, "BEB on G₀W₀'s levels": 8.83}, {"member": "CoOI (X = I)", "BEB on Hartree–Fock's levels": 9.16, "BEB on G₀W₀'s levels": 9.98}, {"member": "CoO(OH) (X = OH, hydroxo)", "BEB on Hartree–Fock's levels": 5.93, "BEB on G₀W₀'s levels": 7.24}], "agreement": {"BEB on G₀W₀'s levels against BEB on Hartree–Fock's levels": {"on_each_member's_sign": {"agree": 6, "disagree": 0}, "on_each_pair's_order": {"agree": 15, "disagree": 0}, "mean_difference": 0.975, "mean_absolute_difference_as_percent_of_the_mean_size": 14.6, "mean_absolute_difference_in_changes_between_members_as_percent_of_their_mean_size": 10.2}}}, {"quantity": "the mean static electronic polarisability, in Å³", "methods_and_checks": ["ωB97M-V without its VV10 term, in PySCF, with all electrons in x2c-TZVPPall and diffuse functions. The polarisability is the electronic part alone, from the dipole in small static fields. The check that follows covers only the members that are marked as within it. On 16 measured polarisabilities (of hydrides, halides, three metallocenes and OsO4), ωB97M-V is off by a mean of 0.31 Å³ (3.6%), which passes the limit of 6% that was set beforehand, as do its trends."], "members": [{"member": "Co(O)H (X = H)", "ωB97M-V": 5.06}, {"member": "CoOF (X = F)", "ωB97M-V": 4.48}, {"member": "CoOCl (X = Cl)", "ωB97M-V": 7.03}, {"member": "CoOBr (X = Br)", "ωB97M-V": 8.34}, {"member": "CoOI (X = I)", "ωB97M-V": 10.6}, {"member": "CoO(OH) (X = OH, hydroxo)", "ωB97M-V": 5.65}]}]}